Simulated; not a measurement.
{"subject": "Segregation of S in place of Ni to the coincidence interface of Si-terminated NiSi2(111) with N-terminated TiN(111)", "series": ["Guests in place of Ni at the coincidence interface of Si-terminated NiSi2(111) with N-terminated TiN(111), in which the guest changes", "S in place of Ni at the interfaces of NiSi2 (fluorite), in which the other material or the faces that meet changes"], "method": "Plane-wave PAW r²SCAN, at a cutoff of 510 eV, with no spin–orbit coupling, zero-point energy or entropy. The periodic cell has 192 sites and one guest for every 0.88 nm² of the interface, 10.1 Å from its images. Its size is fixed, and its second interface, whose atoms are held, is 16.2 Å away across the NiSi2. The learned potential PET-MAD proposed forms at the interface from 47 starts. r²SCAN relaxed 6 of those forms, mostly the likeliest to be lowest. The perfect crystal, in a cell of 96 sites, was searched likewise. Throughout, the perfect crystal included, the guest replaces one Ni atom. It may prefer another sort of site, which isn't compared here. A guest beside a vacancy wasn't tried, and a large one may lie lower there. Nor was it tried on the sites of the TiN or inside that, where it may lie lower. Relaxations ran to 0.015 eV/Å, looser than the program's default, on 4 k-points with a Gaussian smearing of 0.25 eV. Each energy is a single point on 27 k-points, at a smearing of 0.15 eV, with a search for lower electronic states, extrapolated to no smearing. In those the program solves a few k-points and interpolates to the rest, which isn't its default, and the search's trials take a coarser mesh. The other cells' meshes are about as dense. The other methods are such single points on r²SCAN's lowest structures, scaled to their own volume of NiSi2: PBEsol (480 eV, lengths × 1.0007) and RPBE (480 eV, lengths × 1.0174). Neighbours are an element's atoms up to 1.25 times as far as its nearest. A Bader charge is left out where the program warned that the basins are ill-defined. A segregation energy is a form's energy less that of the guest's lowest form in the perfect crystal, so a negative one means that the interface binds it. Whether the guest would dissolve or precipitate isn't tested.", "known_errors": "In our tests on 6 cases at interfaces, twice the area moved the lowest segregation energy by 0.04 eV on average (8% of the mean size, and at most 0.11 eV), and the change in the work of separation by 0.07 eV on average (8% of the mean size, and at most 0.18 eV). Harder searches on other potentials found a form over 0.05 eV lower, in the bulk or at the interface, in none of 20 random cases, and on the faces in 4 of 20. None of those tests had a compound wire or SiO2. ", "lab_check": "Too few measurements could be compared to pass or fail our segregation energies at interfaces. Against the only one, a loosely measured enthalpy at Al's interface with Al₂O₃, r²SCAN bound the guest too weakly, by 57% of the measured size.", "clean_interface": {"method": "r²SCAN", "surface_cells_of_wire_and_partner": [7, 12], "angle_between_their_shortest_lattice_vectors_deg": 10.9, "wire_strain_percent": 0, "partner_principal_strains_percent": [-2.8, -2.8], "wire_thickness_A": 16.2, "partner_thickness_A": 8.8, "wire_atoms_in_a_full_layer": 21, "wire_atoms_added_at_the_interface": 3, "wires_outer_layers": [{"atoms": 24, "spacing_from_the_partners_first_layer_A": 2.59}], "pairs_across_the_interface": {"Ni-N": {"shortest_A": 3.07}, "Ni-Ti": {"shortest_A": 3.98}, "Si-N": {"shortest_A": 1.75, "within_2.18_A": {"pairs_per_nm2": 18.2, "mean_A": 1.8}}, "Si-Ti": {"shortest_A": 2.71, "within_3.25_A": {"pairs_per_nm2": 17.1, "mean_A": 2.85}}}, "a_layer_of_the_wire": "It has 3 planes, over which its values are means. The outermost plane is 1.34 Å from the partner's first layer.", "work_of_separation_J_m2": 2.69, "parted_face": "The faces keep the interface's own arrangement or number of atoms, so they aren't both perfect.", "work_of_adhesion_against_a_perfect_face_J_m2": 2.26, "work_of_parting_one_layer_within_the_wire_J_m2": 2.46, "doubts": ["Some of these results are doubtful; see the notes after them."], "found_by": "learned potentials' searches over translations and the number of the wire's formula units, with the lowest forms relaxed in r²SCAN. The orientation and termination were chosen, and the interface was kept sharp.", "antisites": "The clean interface already has Si on a site of the crystal's Ni (1.7 Å from the plane) and Ni on a site of the crystal's Si (4.1 Å from the plane). Sites here are named by their atoms in the clean cell. So a guest or vacancy in such an atom's place is really on the other sublattice, and its binding includes that antisite's removal, while the other element in its place restores the crystal's order.", "notes_on_the_results": {"doubts": ["At this strain the bare N-terminated face is metastable. "]}}, "in_the_perfect_crystal": [{"form": "in place of Ni", "r²SCAN": {"site_without_the_guest": {"neighbours": "8 Si at a mean 2.33 Å", "Voronoi_volume_A3": 11.0}, "guest_off_that_site_A": 0.98, "guest_to_neighbours_A": {"Si": [2.23, 2.23, 2.23, 2.23]}, "guest_Voronoi_volume_A3": 14.2, "largest_move_of_the_host_A": 0.33, "guest_Bader_charge_e": -1.75}}], "at_the_interface": [{"form": "in place of Ni, 1.9 Å from the plane (the roomiest site)", "such_places_per_nm2": 1.14, "r²SCAN": {"site_without_the_guest": {"neighbours": "6 Si at a mean 2.31 Å", "Voronoi_volume_A3": 13.5}, "guest_off_that_site_A": 0.64, "guest_to_neighbours_A": {"Si": [2.25, 2.27, 2.36, 2.73], "N": [2.95, 3.2, 3.28]}, "guest_Voronoi_volume_A3": 16.8, "largest_move_of_the_host_A": 0.49, "guest_Bader_charge_e": -1.38, "segregation_energy_eV": -3.48}}, {"form": "in place of Ni, 1.7 Å from the plane", "such_places_per_nm2": 1.14, "r²SCAN": {"site_without_the_guest": {"neighbours": "7 Si at a mean 2.32 Å", "Voronoi_volume_A3": 12.1}, "guest_off_that_site_A": 0.74, "guest_to_neighbours_A": {"Si": [2.26, 2.27, 2.29, 2.39], "N": [2.85, 3.11, 3.13]}, "guest_Voronoi_volume_A3": 15.3, "largest_move_of_the_host_A": 0.36, "guest_Bader_charge_e": -1.46, "segregation_energy_eV": -2.66}}, {"form": "off its site, 1.8 Å from the plane, with one Ni site (the tightest) left empty 1.7 Å away", "such_places_per_nm2": 1.14, "r²SCAN": {"site_without_the_guest": {"neighbours": "7 Si at a mean 2.29 Å", "Voronoi_volume_A3": 11.4}, "guest_off_that_site_A": 1.69, "guest_to_neighbours_A": {"Si": [2.17, 2.22], "Ni": [2.31], "N": [2.99, 3.12, 3.16]}, "guest_Voronoi_volume_A3": 16.3, "largest_move_of_the_host_A": 1.77, "guest_Bader_charge_e": -1.24, "segregation_energy_eV": -2.56}}, {"form": "in place of Ni, 2.0 Å from the plane", "such_places_per_nm2": 1.14, "r²SCAN": {"site_without_the_guest": {"neighbours": "7 Si at a mean 2.35 Å and 1 Ni at a mean 2.51 Å", "Voronoi_volume_A3": 11.7}, "guest_off_that_site_A": 0.98, "guest_to_neighbours_A": {"Si": [2.18, 2.28, 2.38, 2.54], "N": [2.94, 3.22, 3.27], "Ni": [2.99, 3.07, 3.15]}, "guest_Voronoi_volume_A3": 15.4, "largest_move_of_the_host_A": 0.62, "segregation_energy_eV": -2.49}}, {"form": "off its site, 2.1 Å from the plane, with one Ni site left empty 1.7 Å away", "such_places_per_nm2": 1.14, "r²SCAN": {"site_without_the_guest": {"neighbours": "6 Si at a mean 2.32 Å, 1 Ni at a mean 2.53 Å and 3 N at a mean 3.40 Å", "Voronoi_volume_A3": 12.7}, "guest_off_that_site_A": 1.71, "guest_to_neighbours_A": {"Si": [2.11, 2.41, 2.59], "Ni": [2.33, 2.36]}, "guest_Voronoi_volume_A3": 15.5, "largest_move_of_the_host_A": 0.35, "guest_Bader_charge_e": -1.18, "segregation_energy_eV": -2.38}}, {"form": "off its site, 1.9 Å from the plane, with one Ni site left empty 2.2 Å away", "such_places_per_nm2": 1.14, "r²SCAN": {"site_without_the_guest": {"neighbours": "7 Si at a mean 2.34 Å", "Voronoi_volume_A3": 12.5}, "guest_off_that_site_A": 2.19, "guest_to_neighbours_A": {"Si": [2.28, 2.28, 2.55, 2.77, 2.82], "Ni": [2.29, 2.3], "N": [2.93, 3.04, 3.26]}, "guest_Voronoi_volume_A3": 14.5, "largest_move_of_the_host_A": 0.39, "guest_Bader_charge_e": -1.1, "segregation_energy_eV": -2.18}}], "lowest_form": {"segregation_energy_eV": {"r²SCAN": -3.48, "PBEsol": -3.17, "RPBE": -3.05}, "agreement": "The methods agree on the sign. In r²SCAN, PBEsol and RPBE the interface binds the guest. They span 0.43 eV, or 12% of the largest."}, "cohesion": {"method": "The cell is parted between its two materials by 13 Å of vacuum, with a dipole correction, and relaxed. The change in the work of separation is the guest's energy on the faces less that in its lowest form at the interface (Rice and Wang's measure), so a positive one strengthens it and a negative one embrittles it. This is ideal brittle parting, with no plasticity, and it matters only as far as the guest gathers there. r²SCAN relaxed 5 of the potential's forms on the faces. The two materials stay joined at the cell's second interface.", "lab_check": "This sort missed its lab check, of the sign of a guest's effect on adhesion. With the guest in the lowest form that counted on either face, r²SCAN (in some cases r²SCAN+rVV10) had the right sign in 12 of 13 cases where it lowers a measured adhesion, and in 6 of 11 where it raises one (3 of 11 before we found values on oxides' faces unsound, and stopped counting them). With the guest kept on the wire's face those were 9 of 13 and 9 of 11. Most of the measurements are loose, and a bare face can be far more reactive than a real one.", "doubts": ["Some of these results are doubtful; see the notes after them."], "with_the_guest_on_the_face_of_the_wire": {"form": "0.6 Å beyond the outermost plane of the face of NiSi2, with one Ni site left empty 2.2 Å away", "r²SCAN": {"site_without_the_guest": {"neighbours": "4 Si at a mean 2.33 Å and 1 Ni at a mean 2.55 Å"}, "guest_off_that_site_A": 2.18, "guest_to_neighbours_A": {"Si": [2.16, 2.17]}, "largest_move_of_the_host_A": 0.51, "guest_Bader_charge_e": -1.3, "change_in_work_function_eV": 0.06, "segregation_energy_eV": -6.21}, "change_in_work_of_separation_eV_per_guest": {"r²SCAN": -2.73, "PBEsol": -2.15, "RPBE": -2.23}, "at_this_coverage": {"r²SCAN": {"J_m2": -0.5, "percent_of_the_clean_work": -18.5}}, "agreement": "The methods agree on the sign. In r²SCAN, PBEsol and RPBE it lowers the work of this parting, which may not be the easiest. They span 0.58 eV, or 21% of the largest."}, "with_the_guest_on_the_face_of_the_other_material": "No form there counted, so there's no value, though that parting may be the easier one.", "notes_on_the_results": {"doubts": ["Relaxed again without the guest, the host of the form on the NiSi2 ends in another form, 0.13 eV below the clean parted cell in r²SCAN. The guest's energies there count from that host. If it takes that form only once the guest has gone, they're too high by as much.", "The clean NiSi2 parts more easily within itself, so this isn't where the joint would break, and its own atoms may also gain by staying on the other face.", "So its faces are metastable, and the value of a guest that disturbs them is unsure by up to about 1.0 eV."]}}, "structure": {"about": "The lowest form at the interface, relaxed in r²SCAN, in Å, from the guest outwards. The interface is normal to z.", "cell": [[9.52, 3.298, 0.0], [-7.616, 6.596, 0.0], [-0.016, -0.353, 24.929]], "atoms": "S 0.00 0.00 0.00; Si -1.95 -0.63 0.92; Si -1.36 1.41 -1.14; Si 0.69 -1.92 -1.19; Si 0.44 2.57 0.82; Si 0.90 0.42 -2.75; N 1.10 -0.76 2.63; Si 2.61 1.28 -1.28; N -1.88 -0.20 2.58; N 0.12 2.13 2.49; Si 2.26 -1.78 1.69; Si -1.59 -2.93 0.19; Ni -3.30 0.46 -0.50; Ti -0.25 0.43 3.61; Ni -1.20 3.50 -0.40; Ni 2.61 -2.76 -0.32; Si -3.11 -1.84 -1.33; Ni -1.08 1.39 -3.44; Ni -1.15 -3.01 -2.20; Ni 0.84 -1.75 -3.44; Ni 0.36 -3.96 -0.31; Ni 2.35 3.33 -0.35; Si -3.06 0.36 -2.74; Si -3.14 2.60 0.67; N -0.84 -2.99 2.74; N 3.01 1.59 2.58; Si 0.33 -3.94 1.81; Si -1.12 -0.84 -4.18; Ti 0.62 -2.26 3.92; Ni 4.57 0.29 -0.44; Si 4.24 0.50 1.74; N 1.84 -3.32 2.62; N 3.72 -1.08 2.53; N -2.92 2.62 2.46; Si -1.15 3.61 -2.67; Ti 2.53 -0.06 3.92; Ti -2.22 -1.85 3.73; Si 2.73 -2.89 -2.62; Ni 2.78 1.45 -3.64; Si 0.64 4.67 -1.21; Ti -3.17 0.97 3.63; Ti 1.56 2.65 3.87; Ti -1.27 3.14 3.66; Si 0.80 2.50 -4.27; Si 4.56 -1.90 -1.04; Ni -3.07 -1.82 -3.57; Si -5.02 -0.80 -0.04; Si 2.73 -0.77 -4.27; N -0.63 -1.18 5.01; N 1.26 1.02 5.04; N -3.90 -2.36 2.72; Si 4.59 0.31 -2.73; N -1.55 1.52 4.93; Si -5.24 1.61 -1.01; N -4.87 0.42 2.73; Si 0.67 -3.98 -4.08; Si -3.03 2.52 -4.18; N 2.27 -1.76 5.07; Ni 0.76 4.63 -3.52; Ti 3.57 -2.90 3.82; Si -1.12 1.39 -5.75; Si 0.77 -1.87 -5.74; Ni 4.62 -1.87 -3.49; Ti -1.34 -4.56 3.85; N -3.42 -0.66 5.04; Ni -4.98 1.49 -3.41; N 0.31 3.72 5.05; Ti 0.98 -0.62 6.27; N 0.32 -3.96 5.10; Ti -1.88 -0.10 6.21; Ti -5.00 -1.19 3.97; Si -4.93 -0.69 -4.25; Si -6.29 -0.10 1.80; N 4.14 0.43 5.12; Si 6.41 -1.29 0.90; Si 2.69 1.41 -5.87; N -2.54 -3.43 5.06; Ti 0.04 2.10 6.29; Ti 5.40 -0.72 3.87; Ni -1.12 -0.78 -6.57; Si -3.04 -1.88 -5.81; Ti -0.94 -2.87 6.28; N -4.35 2.08 5.05; Ni 0.75 2.51 -6.59; Ti 2.88 1.57 6.34; Ni 2.68 -0.82 -6.59; N 6.63 -1.71 2.60; Ti -5.95 1.58 3.99; Si -6.86 0.28 -2.66; Ti -2.83 2.62 6.29; Si 0.77 0.30 -7.33; Ti 1.96 -3.40 6.30; Ti 3.84 -1.20 6.32; Si 0.75 4.72 -5.78; N -0.26 0.49 7.52; N 5.10 -2.35 5.05; Ni -3.03 2.49 -6.50; Si 4.60 -1.88 -5.77; Ni 0.74 -4.05 -6.53; Si -4.99 1.45 -5.72; Ti -3.80 -2.33 6.32; Si 6.56 -0.74 -4.16; N 0.66 -2.29 7.45; Ti -4.70 0.44 6.32; Si -3.04 0.31 -7.30; N 2.59 -0.11 7.52; N -7.44 1.05 2.61; Si -1.16 -2.98 -7.32; N -2.20 -1.72 7.50; N -6.34 -0.09 5.12; N 1.60 2.66 7.58; N -3.11 0.99 7.55; Si -1.15 3.61 -7.31; Ni -4.94 -0.74 -6.55; N -1.24 3.18 7.60; Si 2.68 -3.02 -7.30; Si 4.57 0.34 -7.30; Ti -0.51 -1.15 8.66; N 3.55 -2.91 7.54; N -1.30 -4.49 7.54; Ti 1.40 1.00 8.82; Si -1.14 -0.81 -8.89; Ti -1.50 1.51 8.85; Ti 2.23 -1.87 8.68; N -5.04 -1.20 7.57; Ni 6.47 -0.78 -6.56; Si 0.75 2.49 -8.89; Si 2.64 -0.84 -8.90; N 5.41 -0.68 7.58; Ti 6.66 -1.78 6.31; Ti -3.40 -0.62 8.80; Ti 0.25 -3.87 8.69; Ti 0.36 3.82 8.88; Ni 0.78 0.30 -9.65; Si -3.06 2.46 -8.85; N -6.01 1.54 7.53; Ti -2.56 -3.31 8.82; Ti 4.16 0.39 8.82; Si 0.73 -4.09 -8.87; Ti -7.59 0.99 6.34; N 1.11 -0.69 9.85; Si -6.85 0.33 -7.29; Ti -4.46 2.01 8.82; Ni -3.08 0.25 -9.60; N -1.74 -0.19 9.99; N 0.12 2.10 9.92; Ni -1.21 -3.00 -9.64; Si -4.97 -0.80 -8.85; N -0.94 -2.71 9.85; Ni -1.18 3.58 -9.65; Ni 2.66 -3.07 -9.63; Ti 5.04 -2.32 8.88; Si -1.18 1.34 -10.34; Si 0.74 -1.93 -10.36; Ni 4.52 0.33 -9.60; N 1.84 -3.49 9.86; N -2.86 2.55 9.92; N 3.01 1.57 10.08; N 3.70 -1.27 10.02; Ti -6.37 -0.07 8.81; Si 2.64 1.42 -10.48; Si 6.44 -0.81 -8.88; N -3.84 -2.21 10.07; Si -3.11 -1.94 -10.49; N -4.76 0.34 10.07; Si -1.24 -1.49 11.16; Si 0.78 4.69 -10.35; Si 2.32 -1.04 11.16; Si 4.51 -1.87 -10.35; Si -4.95 1.34 -10.49; Ni -6.84 0.30 -9.59; Si 0.53 2.07 11.60; Si 0.95 -4.36 11.17; Si 0.66 0.24 -12.02; N 6.64 -1.67 9.92; Si -5.03 -1.20 10.96; Si -3.06 2.22 11.60; Si -3.12 0.16 -11.95; Ni 2.57 1.07 12.14; Si -1.18 -3.09 -12.04; Ni -1.30 0.97 12.40; Si -1.20 3.54 -11.97; Ni 0.69 -2.30 12.36; N -7.57 1.16 10.02; Si 2.63 -3.02 -12.03; Si 2.69 3.57 -11.94; Si 4.44 0.30 -11.95; Ni -3.18 -2.35 12.14; Ni 0.76 4.23 12.38; Ni -4.96 0.96 12.14; Si 6.48 -1.32 11.60; Ni 4.51 -2.22 12.38"}, "run_times": ["relaxations with the learned potential PET-MAD, which propose the guest's sites, 3 runs (96 to 192 atoms): 116 to 1,023 s each on 16 vCPUs (AMD EPYC, Intel Xeon).", "r²SCAN relaxation, 16 runs (96 to 192 atoms): 94 to 1,309 s each on 8 vCPUs (AMD EPYC, AMD EPYC 9755, Intel Xeon).", "r²SCAN single point, with a search for lower electronic states, in the DFT code, 2 runs (96 atoms): 442 to 858 s each on 8 vCPUs (AMD EPYC, Intel Xeon).", "PBEsol stresses of the perfect crystal, for its lattice, in the DFT code (3 atoms): 6 s on 16 vCPUs (AMD EPYC).", "PBEsol single point, with a search for lower electronic states, in the DFT code, 2 runs (96 atoms): 231 to 354 s each on 8 vCPUs (AMD EPYC, Intel Xeon).", "RPBE stresses of the perfect crystal, for its lattice, in the DFT code (3 atoms): 6 s on 16 vCPUs (AMD EPYC).", "RPBE single point, with a search for lower electronic states, in the DFT code, 2 runs (96 atoms): 277 to 328 s each on 8 vCPUs (AMD EPYC).", "r²SCAN single point, with a search for lower electronic states, in the DFT code, 3 runs (192 atoms): 48 to 75 s each on one H100.", "r²SCAN single point, with a search for lower electronic states, in the DFT code, 8 runs (192 atoms): 637 to 5,838 s each on 16 vCPUs (AMD EPYC, Intel Xeon).", "PBEsol single point, with a search for lower electronic states, in the DFT code (192 atoms): 922 s on 16 vCPUs (Intel Xeon).", "PBEsol single point, with a search for lower electronic states, in the DFT code, 5 runs (192 atoms): 30 to 41 s each on one H100.", "RPBE single point, with a search for lower electronic states, in the DFT code (192 atoms): 769 s on 16 vCPUs (AMD EPYC 9755).", "RPBE single point, with a search for lower electronic states, in the DFT code, 5 runs (192 atoms): 27 to 49 s each on one H100.", "r²SCAN relaxation (192 atoms): 36 s on one H100.", "r²SCAN relaxation, 10 runs (192 atoms): 424 to 1,221 s each on 16 vCPUs (AMD EPYC, Intel Xeon)."]}